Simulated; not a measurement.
{"formula": "Cr", "space_group": "Im-3m", "property": "dilute substitutional solute", "of": {"solute": "Ca"}, "method": {"name": "r²SCAN supercell, relaxed in a fixed cell and corrected for its strain", "program": "dft", "known_error": "In pure non-magnetic metals, plain r²SCAN missed 22 measured heats of solution by 0.13 eV on average and up to 0.5, 32 changes of volume by 0.6 Å³ and up to 3.8, with transition metals' the worst, and 18 bindings with a vacancy by 0.07 eV and up to 0.2, and all three heats at saturation were 0.3 to 0.7 eV too high; no magnet was checked in this functional."}, "notes": ["One atom of Ca took the place of one of Cr in an antiferromagnetic supercell of 64 atoms that repeats every 10.3 Å, and the atoms were relaxed in the fixed cell.", "No site between the atoms was calculated. Each relaxation kept its starting symmetry, so a lower form with less would have been missed. Zero-point motion and the entropy of vibrations are left out.", "The remaining notes are on the crystal's structure and ground state.", "r²SCAN can give a metal moments that are too large, or that the real one lacks, and can choose the wrong order.", "r²SCAN's large moments on Cr made several metals' volumes over 5% too large in our tests."], "caution": "Some of these results are doubtful; see the notes after them.", "values": {"replaces": "Cr", "heat_of_solution_from_its_element_eV": 3.43, "heat_of_solution_at_saturation_eV": 3.43, "change_of_volume_Å3_per_solute_atom": 22.6}, "structure": {"cell": {"a": 2.961}, "sites": [["Cr", "2a", 0, 0, 0]], "relaxed_in": "r²SCAN", "starting_structure": "a measured one from the Crystallography Open Database"}, "ground_state": {"method": "r²SCAN", "program": "dft", "energy_above_hull_meV_per_atom": 0, "magnetic_order": "antiferromagnetic"}, "notes_on_the_results": {"notes": ["Its heat of solution is 3.43 eV, counted from fcc Ca (space group Fm-3m). None of the compounds of Ca that were calculated would form first, so the heat at saturation is the same. The higher that is, the less dissolves.", "Relaxing moves the nearest atoms: 14 Cr by 0.08 Å outwards on average. By the cell's stress and the host's bulk modulus, each atom of Ca would swell the crystal by 22.6 Å³, or 174% of a mean atom's volume. For the fixed cell's strain, 0.13 eV has been taken off its energy there. For so large a misfit, larger cells changed the heats by up to 0.2 eV in our tests. The Ca has next to no moment.", "The remaining notes are on the crystal's structure and ground state.", "Its volume ends 8% larger than in the measured structure from which it began, which is beyond the usual error.", "Learned potentials relaxed some other structures of this formula and put them higher, and DFT didn't calculate them, so one may still be lower."]}, "run_times": {"this_property": ["Choice of a supercell: 4 s on 16 vCPUs (AMD EPYC).", "r²SCAN single point, 3 runs (2 atoms, 6,912 k-points, spin-polarised): 6 to 7 s each on 4 vCPUs (AMD EPYC), summing to 19 s.", "r²SCAN single point (64 atoms, 6×6×6 k-mesh, spin-polarised): 98 s on 16 vCPUs (AMD EPYC).", "r²SCAN relaxation in a fixed cell, 2 runs (64 atoms, 3×3×3 k-mesh, spin-polarised): 40 s (4 steps) and 47 s (6 steps) on 16 vCPUs (AMD EPYC).", "Together these used 52 vCPU-minutes.", "Its runs, timed or not, include those on the perfect crystal, but not any shared ones behind its elements' energies and its competing phases."]}}